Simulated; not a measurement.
{"step": "SiH4* → SiH3* + H*", "covered_by": "W*, 23 in the cell, or 18.5 a nm²", "face": "tetragonal WSi₂(112)", "about": "Part of a network of reactions for the thermal atomic layer deposition of WSi2 on itself. The slab was cut from the crystal at rev-vdW-DF2's lattice (a = 3.226, c = 7.858 Å), and is 8.4 Å thick, with its lowest 57% of atoms held and Si outermost. In rev-vdW-DF2 it had the lowest surface energy of 19 endings of 9 low-index faces that aren't polar, each in its smallest cell, at chemical potentials midway between those of the film's equilibria with its two neighbouring solids. In rev-vdW-DF2's tests of this slab with Cl, CO and an adatom, a finer k-mesh than the energies' moved an energy of adsorption by up to 0.005 eV (0.3%), a wider cell (where the site was the same) by 0.04 eV (2.4%), and more held layers by 0.09 eV (5.5%), where the percentages are of those energies' mean size. Its outer atoms shift off their symmetric places, in patterns that lie within 0.02 eV a cell of one another. The film is taken to be this form of the crystal, though it may grow in another, or be amorphous.", "method": "Plane-wave PAW DFT in our DFT code. rev-vdW-DF2 made the structures and vibrations, from starts that learned potentials proposed, and r²SCAN+rVV10, optB88-vdW and RPBE are single points on those structures. optB88-vdW is close kin to rev-vdW-DF2, so their agreement shows little. RPBE has no dispersion, so it binds large fragments too weakly, to the slab and to each other. A star marks what is adsorbed. Energies are electronic, with no zero-point energy unless they say so. PET-MAD ran with D3 dispersion. The slab is W24Si60, with its lowest 48 atoms held, in a cell of 1.24 nm² by 27.5 Å, with a dipole correction. Its k-mesh is 2×2 shifted for structures and 3×3 for energies, which are extrapolated from a Gaussian smearing of 0.2 eV. Each energy had a search for lower electronic states. rev-vdW-DF2's also tested for a magnet, and the other methods have spin only where it found one. In a bond or a structure the slab's atoms are marked (s) and the layer's (l), and z is from the slab's highest atom under the layer alone. Atoms count as bonded within 1.22 times the sum of their covalent radii plus 0.1 Å, and hollows of different stacking aren't told apart. Wavenumbers are with the slab held still, so by the reduced mass the stretch of a bond to one of its atoms is too low, by up to about half where that atom is much the lighter. The layer is held still too, so the stretch of a heavy atom's bond to one of its light atoms can be several times too low. The layer serves as the surface. Its atoms stay near their places in the lowest arrangement found in which all touch the slab, and none of the slab's moves by over about 1.8 Å. Each energy is taken against that layer alone. Whatever the equation names is added to the whole layer. Whether such a layer would form, or last at a process's temperature, isn't tested here. Each reactant and product is at its lowest found, in a cell of its own with the whole layer.", "the_layer_alone_in_rev-vdW-DF2": {"copies_by_their_bonds": {"W to 1 Si": 8, "W to 5 Si and 2 W": 5, "W to 2 Si": 4, "W to 3 Si and 1 W": 3, "W to 2 Si and 1 W": 2, "W to 5 Si and 1 W": 1}, "contacts_of_bonding_length_between_copies": {"W–W": 73}}, "search": "The learned potential PET-MAD began 18 scans and 40 guesses with the bonds half made, and refined the lowest. DFT tried 3 of its lowest paths, and a lower one may exist. Moves between sites are taken to be faster than the step.", "known_errors": ["Against 15 barriers of small molecules on Ru, Rh, Ir and NiAl, derived from measurements (three are those of functionals that match molecular beams, one of them RPBE), the mean absolute error was 0.41 eV (46% of the mean size) in rev-vdW-DF2, 0.50 (55%) in r²SCAN+rVV10, 0.35 (39%) in optB88-vdW and 0.16 (18%) in RPBE. On average rev-vdW-DF2 put the 7 from the gas 0.56 eV (77%) too low, the 5 splittings on the surface 0.29 eV (31%) too low and the 3 recombinations 0.28 eV (22%) too high. In rev-vdW-DF2, 29 differences between them of over 0.2 eV (0.87 on average) were 58% off, and 86% had the right sign. So rev-vdW-DF2 missed our pass mark (0.2 eV and 25%, with differences under 50% off and 85% right in sign). RPBE met it. Trends between faces are barely tested. No measured case had a halogen, a precursor or a large ligand, or was on Mo or a silicide.", "That check is of clean faces. Among spectators only two values were checked, water's binding among O on Ru and CO's barrier to burning among O on Rh (with 0.44 of a layer, against the measured 0.5), and the mean absolute error was 0.18 eV (20% of the mean size) in rev-vdW-DF2, 0.33 (37%) in r²SCAN+rVV10, 0.18 (21%) in optB88-vdW and 0.27 (30%) in RPBE. These are too few for a pass.", "A lower arrangement may exist. A fragment that is no step's reactant has seldom had such a start.", "Of 161 random states and tops on covered faces, a search twice as long from another seed found one lower by over 0.1 eV for 29 (18%), by 1.12 eV at most, and only a higher one for 25. It found one for 1 of the 2 that had none.", "In 14 random cases with no spin in the narrower cells, VASP's r²SCAN+rVV10 gave the saddles' heights over their two ends within 0.008 eV of this program's on average (1.0% of their mean size), and 0.04 eV at worst."], "outcome": "On the lowest proposed path DFT couldn't converge this step's saddle, so the barrier is only an estimate, which may be too high or too low. The top is no stationary point: DFT relaxed it with its reacting coordinates held where PET-MAD's path was highest, and with springs on any other bond within the adsorbate that was about to part. ", "top_above_the_reactants_eV": {"clean": {"rev-vdW-DF2": 0.45, "r²SCAN+rVV10": 0.38, "optB88-vdW": 0.55, "RPBE": 0.59}}, "top_above_the_free_molecule_eV": {"clean": {"rev-vdW-DF2": 0.22, "r²SCAN+rVV10": 0.15, "optB88-vdW": 0.27, "RPBE": 0.7}}, "reaction_energy_eV": {"covered": {"rev-vdW-DF2": -1.1, "r²SCAN+rVV10": -1.26, "optB88-vdW": -1.02, "RPBE": -1.0, "range": "0.26 eV, 24% of their mean size (0.24 eV without RPBE)", "signs": "agree"}}, "in_rev-vdW-DF2": {"apart": {"SiH4*": "Si to 2 W; H to 1 W (×2)", "H*": "H to 2 W", "SiH3*": "Si to 3 W; H to 1 W (×2)"}, "at_the_top": {"bonds_to_the_slab_Å": {"Si1–W(l)": [2.61, 2.62, 2.68], "H2–W(l)": [1.77], "H3–W(l)": [1.82]}, "own_bonds_Å": {"Si1–H3": 1.77, "Si1–H4": 1.56, "Si1–H5": 1.49}, "bader_charge_e": -0.72, "bader_charges_e": {"Si1": 1.47, "H2": -0.43, "H3": -0.54, "H4": -0.6, "H5": -0.63}, "work_function_eV": {"the_layer_alone": 4.53, "with_it": 4.78}, "wavenumbers_cm-1": "182i 132 222 333 403 482 593 713 801 930 957 1624 1735 1777 2142"}}, "notes": ["SiH4* is bound differently on the clean face (no bond to the slab), so the two faces' values are of unlike states."], "doubts": ["Some of these results are doubtful; see the notes after them."], "notes_on_the_results": {"doubts": ["In rev-vdW-DF2 1 of 2 starts of SiH4* didn't stay as they were. The lowest of those became SiH3* + H*, 0.71 eV below the given state, which may be short-lived.", "On PET-MAD 27 of 32 starts of SiH4* broke up, so it may split as it lands. Its state is only the lowest that stayed whole.", "In rev-vdW-DF2 1 of 5 starts of SiH3* didn't stay as they were. The lowest of those became SiH* + 2 H*, 0.40 eV below the given state, which may be short-lived.", "The top moves an atom of the slab or the layer by 1.03 Å, so it doesn't simply lie on the face as that was cut.", "The layer itself may not last. In rev-vdW-DF2 a structure of it in which a copy rose out of contact with the slab lay 0.14 eV lower, and was set aside."]}, "run_times": ["a search for a fragment's layers with the learned potential PET-MAD (112 atoms): 5,081 s on 16 vCPUs (AMD EPYC).", "anneals by molecular dynamics, and relaxations with a learned potential, and not DFT (107 atoms): 39 s on one shared H100.", "relaxations with a learned potential, and not DFT (107 atoms): 2 s on one shared H100.", "rev-vdW-DF2 relaxation of a slab in our DFT code, 5 runs (107 atoms): 138 to 256 s each on 16 vCPUs (AMD EPYC).", "rev-vdW-DF2 single point on a slab in our DFT code, with a search for lower electronic states, 4 runs (107 to 112 atoms): 27 to 741 s each on 16 vCPUs (AMD EPYC, Intel Xeon).", "a search for a fragment's poses with the learned potential PET-MAD (112 atoms): 546 s on 16 vCPUs (AMD EPYC).", "a search for a step's saddles with the learned potential PET-MAD (112 atoms): 1,985 s on 16 vCPUs (Intel Xeon).", "rev-vdW-DF2 search for a saddle and its ends in our DFT code, with the learned potential PET-MAD choosing the steps (112 atoms): 6,505 s on 16 vCPUs (AMD EPYC).", "r²SCAN+rVV10 single point on a slab in our DFT code, with a search for lower electronic states, 2 runs (107 to 112 atoms): 216 to 396 s each on 16 vCPUs (Intel Xeon).", "optB88-vdW single point on a slab in our DFT code, with a search for lower electronic states, 2 runs (107 to 112 atoms): 53 to 63 s each on 16 vCPUs (AMD EPYC, Intel Xeon).", "RPBE single point on a slab in our DFT code, with a search for lower electronic states, 2 runs (107 to 112 atoms): 45 to 47 s each on 16 vCPUs (AMD EPYC).", "rev-vdW-DF2 force constants of an adsorbate by finite differences in our DFT code (112 atoms): 1,177 s on 16 vCPUs (Intel Xeon)."]}